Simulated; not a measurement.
{"formula": "BaCaMnTe3", "space_group": "Cmcm", "property": "surface energy and band edges", "of": {"face": "(1 0 0)", "termination": "Mn0.25Te0.5 (out of BaCaMnTe3), with half a plane of BaCaMnTe3 at 2.28 Å, BaCaMn0.75Te2.5 (out of BaCaMnTe3) at 4.56 Å and BaCaMnTe3 at 6.84 Å beneath it as cut"}, "method": {"name": "r²SCAN+rVV10 on a slab", "program": "dft"}, "notes": ["The cut isn't flat, but goes round some atoms.", "The cut breaks 9.1 Ba–Te (3.52 to 4.04 Å), 4.6 Ca–Te (3.19 Å) and 2.3 Mn–Te (2.77 Å) bonds per nm², for the two new faces together.", "The slab is bare and stoichiometric. A learned potential (PET-OMat) chose its cut and starting positions, from which r²SCAN+rVV10 relaxed it, with its middle held.", "The values leave out spin–orbit coupling.", "The remaining notes are on the crystal's structure and ground state.", "Without a U, the gap in r²SCAN+rVV10 of a compound with moments on an open d shell can be several times too narrow.", "With spin–orbit coupling a gap in r²SCAN+rVV10 is usually too narrow, so it needn't be nearer the real one than the gap without.", "r²SCAN+rVV10 can choose the wrong magnetic order, or give one to a crystal that really has none."], "caution": "Some of these results are doubtful; see the notes after them.", "structure": {"cell": {"a": 4.559, "b": 15.016, "c": 11.677}, "sites": [["Ba", "4c", 0, 0.2487, 0.25], ["Ca", "4a", 0, 0, 0], ["Mn", "4c", 0, 0.532, 0.25], ["Te", "4c", 0, 0.9273, 0.25], ["Te", "8f", 0, 0.3604, 0.565]], "relaxed_in": "r²SCAN+rVV10", "starting_structure": "a calculated one from the Open Quantum Materials Database", "slab": {"atoms": 192, "thickness_A": 18.2, "surface_cell": {"a": 11.68, "b": 30.03, "gamma": 90.0}}}, "values": {"surface_energy_J_per_m2": null, "ionisation_energy_eV": null, "electron_affinity_eV": null}, "ground_state": {"method": "r²SCAN+rVV10", "program": "dft", "energy_above_hull_meV_per_atom": 10, "magnetic_order": "antiferromagnetic"}, "notes_on_the_results": {"notes": ["Those differ slightly, which adds to the error of any difference between the runs, and can by itself fail a check.", "More than 3.5 Å below the face, neighbouring atoms move 0.5 Å against each other as the slab relaxes, so it may no longer be a piece of this crystal. So its figures are unreliable, and none is given as a value.", "The remaining notes are on the crystal's structure and ground state.", "The ground state's band edges weren't searched for again with spin–orbit coupling, so its gap with that may be too wide."], "on_the_method": {"known_error": "None applies, since it gives no value."}}, "run_times": {"this_property": ["The learned potential PET-OMat, first guess at the structure, which DFT may not use (24 atoms): 7 s on 4 vCPUs (Intel Xeon).", "The learned potential PET-OMat, screening and relaxations of candidate slabs, 4 runs: from 6 s (at most 96 atoms) to 5.0 min (at most 96 atoms, 12 faces) on 16 vCPUs (AMD EPYC), summing to 7.8 min.", "r²SCAN+rVV10 relaxation in a fixed cell, 4 runs (spin-polarised, cell with vacuum): from 63 s (24 atoms, 6 k-points, 6 steps) to 3.4 min (72 atoms, 4 k-points, 5 steps) on 16 vCPUs (Intel Xeon), summing to 10 min.", "r²SCAN+rVV10 relaxation in a fixed cell, 4 runs (2 k-points, spin-polarised, cell with vacuum): from 2.8 min (120 atoms, 7 steps) to 9.8 min (192 atoms, 6 steps) on 32 vCPUs (Intel Xeon), summing to 29 min.", "r²SCAN+rVV10 single point, 11 runs (spin-polarised): from 13 s (24 atoms, 4 k-points, cell with vacuum) to 4.2 min (72 atoms, 4 k-points, cell with vacuum) on 16 vCPUs (Intel Xeon), summing to 16 min.", "r²SCAN+rVV10 single point, 3 runs (spin-polarised, cell with vacuum): from 4.0 min (192 atoms, 2 k-points) to 6.3 min (192 atoms, 3 k-points) on 32 vCPUs (Intel Xeon), summing to 16 min.", "r²SCAN+rVV10 single point with band energies, 3 runs (spin-polarised): from 20 s (24 atoms, 12 k-points, bands at 1 k-point) to 6.6 min (72 atoms, 4 k-points, bands at 12 k-points, cell with vacuum) on 16 vCPUs (Intel Xeon), summing to 12 min.", "r²SCAN+rVV10 single point with band energies, 2 runs (192 atoms, bands at 9 k-points, spin-polarised, cell with vacuum): 12 min (3 k-points) and 19 min (2 k-points) on 32 vCPUs.", "HSE06 single point with band energies (24 atoms, 12 k-points, bands at 1 k-point, spin-polarised): 55 s on 32 vCPUs (Intel Xeon).", "PBEsol+U single point (24 atoms, 4 k-points, spin-polarised): 16 s on 4 vCPUs (AMD EPYC).", "HSE06 single point (24 atoms, 12 k-points, spin-polarised): 8.9 min on 32 vCPUs (AMD EPYC).", "HSE06 single point, 2 runs (4 k-points, spin-polarised, cell with vacuum): 2.7 min (24 atoms) and 17 min (48 atoms) on 16 vCPUs (Intel Xeon).", "Together these used 64 vCPU-hours.", "These runs were for 4 cuts of its faces together."]}}